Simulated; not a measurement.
{"formula": "Cs2CoPdO4", "space_group": "C2/m", "property": "orbital make-up of the electronic states", "method": {"name": "r²SCAN+U+rVV10 (U = 2.3 eV on Co), with Löwdin's projections of the states", "program": "our DFT code", "known_error": "In our tests on eleven compounds of Cr to Ni, VASP's U, which acts on other orbitals than our DFT code's, gave the d states 1 to 9 points more of the valence edge, in one made the lowest empty state another band's, and moved the d states' centre up by up to 0.4 eV and the anion's p down by up to 0.6 in the five where those were compared, while another choice of orbitals often changes a share by 10 to 60% of itself."}, "notes": ["Our DFT code projects the states on free atoms' orbitals, made orthogonal by Löwdin's method, and our own script averages over energy, so counts and shares are approximate.", "A shell's centre is the mean energy of the middle 80% of its filled states, over all its element's atoms, and its marks are the means around their 10% and 90% points. Its count includes its share of the bonds, so a formally empty shell has one too.", "What a shell has below the lowest energy that is counted, as in the 2s bands of N, O and F, is left out, so its count can be short.", "Energies are from the valence-band top, and states are counted down to −12 eV, or −17 for Cs 5p. A shell may have gaps between its marks, so its centre is a mean and needn't be a level. Weight in a distant band can pull a mark far out, and the centre too.", "The U lowers the filled states of the shell that it acts on and raises the empty ones, so these figures depend on its size.", "The shares of the highest filled and the lowest empty state are means over any states that are degenerate with them. Those within 0.3 eV can differ, since a flatter band nearby can outweigh that state.", "The rest of the states lies in shells that aren't named, such as most elements' outer s, or in no orbital, as between the atoms. Most metals' empty p shells aren't projected on, so their neighbours' counts and shares take in part of that weight.", "The empty d shell of Cs isn't projected on, so the other atoms' shares take in part of that weight.", "These states are calculated without spin–orbit coupling, which would split Cs 5p.", "The remaining notes are on the crystal's structure and ground state.", "In our tests on oxides, the gap in r²SCAN with a U missed measured ones by 0.5 eV on average, and was about as often too wide as too narrow.", "r²SCAN+U+rVV10 can choose the wrong magnetic order, or give one to a crystal that really has none.", "With a U, an order of the d orbitals can distort a crystal far more than it really does."], "caution": "The crystal's structure or ground state is in some doubt; see the notes after the results.", "values": {"filled_shells": {"Cs 5p": {"electrons_per_atom": 5.9, "centre_eV": -7.65, "lower_mark_eV": -8.1, "upper_mark_eV": -6.6}, "Co 3d": {"electrons_per_atom": 6.9, "centre_eV": -4.24, "lower_mark_eV": -6.4, "upper_mark_eV": -1.3}, "Pd 4d": {"electrons_per_atom": 8.5, "centre_eV": -2.02, "lower_mark_eV": -5.1, "upper_mark_eV": -0.2}, "O 2p": {"electrons_per_atom": 5.0, "centre_eV": -2.84, "lower_mark_eV": -5.6, "upper_mark_eV": -0.7}}, "shares_within_0.3_eV_of_the_valence_band_top_percent": {"O 2p": 48, "Pd 4d": 47, "Co 3d": 2, "the rest": 3}, "shares_within_0.3_eV_of_the_conduction_band_bottom_percent": {"O 2p": 46, "Co 3d": 38, "Pd 4d": 12, "the rest": 4}, "shares_of_the_highest_filled_state_percent": {"O 2p": 48, "Pd 4d": 46, "Co 3d": 2, "the rest": 4}, "shares_of_the_lowest_empty_state_percent": {"O 2p": 44, "Co 3d": 40, "Pd 4d": 12, "the rest": 4}}, "structure": {"cell": {"a": 7.475, "b": 12.473, "c": 4.978, "beta": 130.33}, "sites": [["Cs", "4g", 0, 0.3131, 0], ["Co", "2a", 0, 0, 0], ["Pd", "2d", 0, 0.5, 0.5], ["O", "8j", 0.2262, 0.0994, 0.2408]], "relaxed_in": "r²SCAN+U+rVV10 (U = 2.3 eV on Co)", "starting_structure": "a calculated one from the Alexandria database"}, "ground_state": {"method": "r²SCAN+U+rVV10", "program": "our DFT code", "energy_above_hull_meV_per_atom": 93, "magnetic_order": "antiferromagnetic"}, "notes_on_the_results": {"notes": ["The highest energy at which Cs 5p holds most of the states is −7.23 eV, and the next band begins 0.35 eV above that.", "The remaining notes are on the crystal's structure and ground state.", "The crystal's relaxation began in space group Fddd with 16 atoms in the primitive cell, and didn't keep that symmetry.", "The electrons with a U may settle in several states, and this is the lowest that a search found in this cell."]}, "run_times": {"this_property": ["Our DFT code, r²SCAN+U+rVV10 single point with density of states (32 atoms, 60 k-points, 324-point k-mesh for the density of states, spin-polarised): 8.0 min on 16 vCPUs (Intel Xeon)."]}}